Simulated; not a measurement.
{"formula": "KUO3", "space_group": "Pm-3m", "property": "effective masses", "method": {"name": "r²SCAN+U without spin–orbit coupling or phonons, as the bare bands' conductivity masses, averaged over each edge's carriers at 300 K", "program": "The DFT code and BoltzTraP2 26.3.1"}, "notes": ["The distance to the next band is the least at one k-point, among the states within 0.1 eV of the edge.", "The moments are held in their order, which a real crystal may have lost at 300 K. Another order, even of nearly the same energy, can halve or double a heavy mass.", "Values are capped at 50 mₑ. A heavier mass is only rough, and the interpolation's noise can make it far too light.", "These masses can depend strongly on the U, and with the same U two codes differed by a quarter in one of our tests. Real carriers in such a crystal may hop as small polarons, which are left out.", "In reality an actinide's 5f bands are much changed by spin–orbit coupling and by correlation, which are left out, so the figures for any edge that is made of them are only a rough guide.", "The remaining notes are on the crystal's structure and ground state.", "The ground state's moments on uranium are the spins alone, without the orbital moments that spin–orbit coupling brings. The real moments on uranium, and their order, may be quite different, or they may vanish.", "In our tests on UO₂, CeO₂ and CeF₃, the gap in r²SCAN+U was about 1 to 3 eV too narrow (against the measured gaps in Chen and Kaltsoyannis, J. Phys. Chem. C 126, 11426, 2022; Lukens et al., Chemical Science, 2023; and Itoh et al., Journal of Luminescence, 2009).", "With spin–orbit coupling a gap in r²SCAN+U is usually too narrow, so it needn't be nearer the real one than the gap without.", "r²SCAN+U can choose the wrong magnetic order, or give one to a crystal that really has none."], "caution": "Some of these results are doubtful; see the notes after them.", "structure": {"cell": {"a": 4.308}, "sites": [["K", "1a", 0, 0, 0], ["U", "1b", 0.5, 0.5, 0.5], ["O", "3c", 0, 0.5, 0.5]], "relaxed_in": "r²SCAN+U (U = 1 eV on uranium)", "starting_structure": "a calculated one from the Open Quantum Materials Database"}, "values": {"electron_mass_mₑ": 2.0, "electron_density_of_states_mass_mₑ": 4.6, "effective_density_of_conduction_states_at_300_K_per_cm3": 2.5e+20, "distance_to_the_next_conduction_band_of_its_spin_eV": 0.0, "hole_mass_mₑ": "over 50", "hole_density_of_states_mass_mₑ": "over 50", "distance_to_the_next_valence_band_of_its_spin_eV": 0.96}, "ground_state": {"method": "r²SCAN+U", "program": "dft", "energy_above_hull_meV_per_atom": 0, "magnetic_order": "antiferromagnetic"}, "notes_on_the_results": {"notes": ["Three bands of one spin meet at the conduction bottom, to within 5 meV.", "Holes: 1700 mₑ in all directions. Their density-of-states mass, with all bands and valleys, is 57 mₑ. At the edge's own wavevector, the next band of its spin lies 1.29 eV lower. Among the states within 0.1 eV of the edge, that vertical distance falls to about 0.96 eV.", "The magnetic cell is twice as large as the crystal's primitive cell. That folds the bands, so the next band can be the same one, brought from another wavevector.", "The remaining notes are on the crystal's structure and ground state.", "The crystal's relaxation began in space group R-3c with 10 atoms in the primitive cell, and ended within 0.03 Å of the higher symmetry of space group Pm-3m."], "on_the_method": {"known_error": "We have no test on magnets or on bands as narrow as its holes', whose masses depend strongly on the functional and the U, and whose real carriers often hop as small polarons."}}, "run_times": {"this_property": ["r²SCAN+U single point with band energies, 5 runs (10 atoms, 6×6×6 k-mesh, spin-polarised): from 22 s (bands at 60 k-points) to 49 s (bands at 320 k-points) on 16 vCPUs (Intel Xeon), summing to 3.2 min.", "r²SCAN+U single point with band energies (10 atoms, 6×6×6 k-mesh, bands at 1 k-point, spin-polarised): 47 s on 4 vCPUs (Intel Xeon).", "BoltzTraP2, band interpolation and Boltzmann transport (10 atoms, 14 bands, 593 irreducible k-points): 19 s on 4 vCPUs (Intel Xeon).", "Together these used 56 vCPU-minutes."]}}